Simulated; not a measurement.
{"formula": "BaBe2(BO3)2", "space_group": "C2/c", "property": "effective masses", "method": {"name": "r²SCAN without spin–orbit coupling or phonons, as the bare bands' conductivity masses, averaged over each edge's carriers at 300 K", "program": "The DFT code and BoltzTraP2 26.3.1", "known_error": "We have no test on bands as narrow as its holes', whose masses depend strongly on the functional, and whose real carriers often hop as small polarons, while in our tests the electrons' masses of 12 semiconductors were 8% off HSE06's."}, "notes": ["A carrier's mass is the harmonic mean over directions.", "The distance to the next band is the least at one k-point, among the states within 0.1 eV of the edge.", "Coordinates of k are in the reciprocal axes of the conventional cell.", "The remaining notes are on the crystal's structure and ground state.", "The gap in r²SCAN is typically 20 to 30% too narrow, by our tests."], "structure": {"cell": {"a": 11.588, "b": 4.548, "c": 9.413, "beta": 110.39}, "sites": [["Ba", "4e", 0, 0.0298, 0.25], ["Be", "8f", 0.2493, 0.4459, 0.8409], ["B", "8f", 0.1567, 0.4306, 0.5406], ["O", "8f", 0.1333, 0.4566, 0.8987], ["O", "8f", 0.1346, 0.1399, 0.5582], ["O", "8f", 0.2073, 0.3973, 0.1699]], "relaxed_in": "r²SCAN", "starting_structure": "a calculated one from the Open Quantum Materials Database"}, "values": {"electron_mass_mₑ": 0.71, "electron_masses_by_direction_mₑ": {"at 6° from a": 0.53, "along b": 0.81, "at 6° from the normal to the ab plane": 0.9}, "electron_density_of_states_mass_mₑ": 0.72, "effective_density_of_conduction_states_at_300_K_per_cm3": 1.5e+19, "conduction_bottom_at": "Γ", "distance_to_the_next_conduction_band_eV": 0.45, "hole_mass_mₑ": 7.1, "hole_masses_by_direction_mₑ": {"along b": 3.8, "at 4° from c": 10, "at 4° from the normal to the bc plane": 17}, "hole_density_of_states_mass_mₑ": 12, "effective_density_of_valence_states_at_300_K_per_cm3": 1e+21, "valence_top_at": "near k = (0, 0.55, 0)", "distance_to_the_next_valence_band_eV": 0.0}, "ground_state": {"method": "r²SCAN", "program": "dft", "energy_above_hull_meV_per_atom": 0, "magnetic_order": "none"}, "run_times": {"this_property": ["r²SCAN single point with band energies, 5 runs (22 atoms, 48 k-points): from 10 s (bands at 69 k-points) to 28 s (bands at 320 k-points) on 16 vCPUs (Intel Xeon), summing to 91 s.", "r²SCAN single point with band energies, 2 runs (22 atoms, 48 k-points): 11 s (bands at 1 k-point) and 20 s (bands at 25 k-points) on 4 vCPUs (Intel Xeon).", "BoltzTraP2, band interpolation and Boltzmann transport (22 atoms, 6 bands, 609 irreducible k-points): 24 s on 4 vCPUs (AMD EPYC).", "Together these used 28 vCPU-minutes."]}}